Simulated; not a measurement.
{"formula": "Ba2TiO4", "space_group": "P2_1/c", "property": "relaxed structure and ground state", "method": {"name": "PBEsol", "program": "dft", "in_general": "The crystal is relaxed with density functional theory in a plane-wave PAW code, using PBEsol, a GGA functional, with spin. DFT starts from a learned potential's guess (PET-MAD or PET-OMat) where that lies near the starting structure, and from the starting structure too where the guess goes far. A few collinear magnetic orders are tried wherever a moment survives, and the relaxation keeps the starting symmetry unless such an order lowers it. All this is at 0 K, for perfectly ordered crystals, without zero-point energy, spin–orbit coupling, a Hubbard U or long-range dispersion forces."}, "values": {"volume_Å3_per_atom": 17.31, "density_g_per_cm3": 5.3, "formation_energy_eV_per_atom": -3.09, "band_gap_eV": 4.24, "least_direct_gap_eV": 4.37, "magnetic_order": "none"}, "structure": {"cell": {"a": 6.103, "b": 7.614, "c": 11.736, "beta": 117.27}, "sites": [["Ba", "4e", 0.0232, -0.0014, 0.3007], ["Ba", "4e", 0.3046, 0.159, 0.0733], ["Ti", "4e", 0.3443, 0.7198, 0.0831], ["O", "4e", 0.1402, 0.6741, 0.6369], ["O", "4e", 0.263, 0.6808, 0.4273], ["O", "4e", 0.2755, 0.0102, 0.5643], ["O", "4e", 0.3309, 0.2423, 0.8094]], "relaxed_in": "PBEsol", "starting_structure": "a measured one from the Crystallography Open Database", "before_relaxation": {"space_group": "P2_1/c", "cell": {"a": 6.096, "b": 7.681, "c": 11.902, "beta": 117.77}, "sites": [["Ba", "4e", 0.0285, 0.0002, 0.3006], ["Ba", "4e", 0.31, 0.1588, 0.0754], ["Ti", "4e", 0.3413, 0.7202, 0.0824], ["O", "4e", 0.1445, 0.6757, 0.6396], ["O", "4e", 0.2505, 0.6801, 0.4267], ["O", "4e", 0.2872, 0.0066, 0.569], ["O", "4e", 0.3333, 0.2366, 0.8143]]}}, "measured": ["Measured at an unlisted temperature: a = 6.096 Å, b = 7.681 Å, c = 11.902 Å and β = 117.77° (Wu and Brown, Acta Crystallographica B 29, 2009, 1973; COD 2107242). The relaxed volume is 1.7% smaller. In the measured cell, the relaxed fractional coordinates put every atom within 0.08 Å of its measured place."], "notes_on_the_results": {"notes": ["Relaxed Ba₂TiO₄: space group P2_1/c, 28 atoms in the primitive cell, 17.31 Å³ per atom, 5.30 g/cm³", "Neighbours: Ba1 has 8 O at 2.67 to 2.91 Å. Ba2 has 7 O at 2.52 to 3.24 Å [1 more O at 3.46 Å]. Ti has 4 O (1 at 1.79 and 3 at 1.82 Å) [TiO₄ tetrahedron, angles 104 to 113°]. O1 and O2 have 1 Ti at 1.82 Å and 4 Ba at 2.65 to 3.05 Å. O3 has 1 Ti at 1.79 Å and 3 Ba (1 at 2.52, 1 at 2.75 and 1 at 2.91 Å). O4 has 1 Ti at 1.82 Å and 4 Ba (3 at 2.67 to 2.80 and 1 at 3.24 Å). The shortest Ba–Ti distance is 3.35 Å and Ba–Ba 3.87 Å.", "Formation energy: −3.090 eV per atom, from bcc Ba (space group Im-3m), ω-Ti (space group P6/mmm; PBEsol puts this form 14 meV per atom lower than hcp Ti) and O₂ molecules.", "Magnetism: no moments survive from a start with parallel spins.", "Band gap (PBEsol): 4.24 eV, indirect, from the zone-boundary point k = (0.5, 0, 0) to Γ. The least direct gap is 4.37 eV, at Γ. Here k is in the reciprocal axes of the conventional cell."]}, "run_times": {"this_calculation": ["PBEsol single point (28 atoms, 24 k-points, spin-polarised): 18 s on 4 vCPUs (AMD EPYC).", "PBEsol single point (28 atoms, 90 k-points): 7 s on 16 vCPUs (AMD EPYC).", "PBEsol relaxation (28 atoms, 24 k-points, 6 steps): 17 s on 16 vCPUs (AMD EPYC).", "PBEsol single point with band energies, 2 runs (28 atoms, 24 k-points): 10 s (bands at 20 k-points) and 12 s (bands at 74 k-points) on 16 vCPUs (AMD EPYC).", "PBEsol single point with band energies (28 atoms, 24 k-points, bands at 10 k-points): 13 s on 4 vCPUs (AMD EPYC).", "Together these used 14 vCPU-minutes."]}}